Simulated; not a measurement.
{"material": "amorphous SiO₂/largely crystalline HfO₂ with an oxide layer of 50% Ca and 50% Ce, at 10.9×10¹⁴ cations/cm²", "family": "thinner and thicker dipole layers between amorphous silica and largely crystalline hafnia", "design": {"dopant": "Ca", "codopant": "Ce", "share": 50, "cations": 12}, "added_cations_1e14_per_cm2": {"Ca": 5.44, "Ce": 5.44}, "method": "Learned potentials made this structure. NEP89 quenched the two films, and PET-MAD relaxed them, and then, with every mass set to 25 u, melted the middle of the stack at 5000 K, held it at 3200 K for 4.5 ps, cooled it to 1400 K in 9 ps and then to 100 K, and relaxed it. r²SCAN at 500 eV (PAW, Γ point, dipole correction) then relaxed it for up to 12 steps, towards 0.12 eV/Å. Atoms tagged 0 stayed where the potentials put them, and those tagged 2 moved as one body. The undoped stacks' and crystalline oxides' values were calculated beforehand in the DFT code, with the same PAW files. A threshold shift is the vacuum step of a blank, which is the same stack with a layer of HfO₂, less this stack's. The blank's layer has as many cations as this one. What HSE06 adds to the blank is taken from a blank with eight. No cell was tested for whether bonds still join the silica to the hafnia.", "check_against_measurements": "At this dose the method failed its check. With La, Al and Y, mean shifts from the blank were 0.37 V off, where predicting no shift gives 0.29, though the three came out in the measured order. From the stack with no layer, which wasn't the check's zero, they were 0.20 V off. The measured values were interpolated or scaled from other doses, and the other elements and quantities are unchecked at this one. No measured shift was compared for Ca. No measured shift was compared for Ce.", "limits": "There is no silicon channel, gate metal or fixed charge, and the layer was put at the interface by hand. The potentials have no explicit long-range electrostatics. PET-MAD's energies favour large dipoles more than r²SCAN's do, so it probably exaggerates differences between layers. The slab's free faces can set its gap. The melt's height is fixed by an assumed volume for each oxide, which the added thickness mostly repeats.", "note": "This is one small glass. Its step scatters from glass to glass by 0.6 to 1.2 V, depending on the layer, so only the mean of many is a prediction. A state's shares are as the DFT code divides it among the atoms, and another division would give other shares.", "zero_of_the_shifts": "The blank only adds HfO₂ to HfO₂, which should shift nothing, yet its vacuum step lies 0.41 ± 0.05 V from that of the stack with no layer, for an unknown cause. So the zero of these shifts is unsure by about that much, and those from the blank were mostly more negative than the measured ones.", "threshold_shift_of_all_cells_V": {"mean": -0.842, "standard_error": 0.06, "cells": 122, "mean_from_the_stack_with_no_layer": -0.416}, "r2SCAN": {"vacuum_step_hafnia_less_silica_eV": -0.429, "slab_gap_eV": 1.636, "highest_filled_state_shares": {"O": 0.95, "Si": 0.0, "Hf": 0.05, "Ca": 0.0, "Ce": 0.0}, "lowest_empty_state_shares": {"O": 0.04, "Si": 0.0, "Hf": 0.0, "Ca": 0.0, "Ce": 0.96}, "threshold_shift_V": -0.64, "largest_force_left_eV_per_angstrom": 1.051, "dopants": {"Ca": {"effective_coordination_number": 4.66, "oxygen_bond_angstrom": 2.344, "share_of_its_oxygens_on_Si": 0.54, "share_of_its_oxygens_on_Hf": 0.25}, "Ce": {"effective_coordination_number": 5.18, "oxygen_bond_angstrom": 2.226, "share_of_its_oxygens_on_Si": 0.27, "share_of_its_oxygens_on_Hf": 0.5}}, "Si_O_Si_bridges": 42, "oxygens_on_one_Si": 12, "O_O_bonds": 0}, "HSE06_on_that_structure": {"vacuum_step_hafnia_less_silica_eV": -0.45, "slab_gap_eV": 3.158}, "structure_from_the_learned_potentials": {"cell_angstrom": [10.5, 10.5, 30.0], "elements": "O O Si O Si O Si O O O O Si O Si O O Si O O O O O O Si O O O O Si O O O Si Si Si O O Si O O Si O Si O O Si Si O O Si O Si Si O Si Si O O O O O O O O O O O Si O O Si Si O O Hf Hf O O O Hf Hf O O O O Hf Hf O Hf O Hf Hf O O O O O O O Hf Hf O O O O O O O O O Hf Hf O O O Hf Hf O O Hf O Hf O O O O Hf O Hf Hf O Hf Hf O O O O O Hf O Hf O O O Ca O O O O O Ce O O Ca O O O O Ca Ca O O O O Ce Ca O O O Ce Ce Ce Ca Ce", "tags": "000011001110110101010000001100001000010110110011101011110100011001001010111221221112122122212111212211112111122112121222212221112221122212121221111111111111111111111111111111", "positions_angstrom": [[2.664, 7.051, 7.303], [5.564, 3.476, 7.775], [6.219, 0.589, 6.805], [2.446, 10.055, 8.715], [4.913, 8.076, 13.402], [10.122, 1.528, 11.735], [6.163, 3.412, 6.274], [1.375, 8.033, 5.271], [1.358, 9.946, 12.194], [6.738, 6.717, 9.883], [6.484, 3.492, 17.4], [8.824, 4.387, 7.092], [5.364, 5.305, 11.648], [0.163, 0.236, 15.43], [7.292, 1.156, 7.917], [0.808, 5.982, 11.417], [5.41, 6.345, 5.781], [4.132, 6.945, 9.718], [6.736, 7.254, 5.472], [0.253, 10.48, 9.819], [0.376, 8.959, 7.522], [8.032, 5.595, 7.772], [9.531, 3.603, 8.333], [0.558, 3.048, 8.355], [3.46, 4.846, 8.353], [6.916, 9.828, 6.07], [6.343, 8.208, 14.184], [5.586, 1.156, 10.059], [0.179, 8.973, 5.924], [4.008, 6.889, 5.087], [3.392, 2.081, 8.375], [5.607, 4.732, 5.457], [2.373, 3.056, 10.948], [7.649, 8.38, 6.262], [3.836, 6.4, 8.23], [9.908, 4.815, 5.952], [5.872, 1.86, 5.808], [0.84, 0.599, 11.187], [5.21, 6.528, 7.379], [1.122, 8.049, 9.867], [8.528, 1.479, 11.4], [7.77, 8.082, 7.873], [5.389, 6.627, 10.784], [9.307, 6.888, 9.74], [9.162, 8.438, 5.625], [3.307, 0.58, 7.752], [7.967, 6.811, 8.859], [2.26, 1.391, 11.042], [7.798, 2.547, 10.334], [0.934, 4.253, 5.846], [2.174, 3.673, 12.4], [4.21, 3.451, 8.639], [7.085, 1.2, 9.54], [10.122, 9.769, 14.122], [1.004, 9.34, 8.939], [0.513, 8.839, 13.07], [0.987, 2.714, 5.225], [3.897, 3.4, 10.309], [1.383, 4.032, 7.376], [1.86, 5.415, 5.213], [4.829, 0.07, 7.501], [1.185, 3.241, 9.821], [8.07, 0.198, 10.44], [2.594, 0.757, 6.298], [7.766, 3.491, 6.293], [7.706, 1.551, 12.768], [0.278, 0.039, 5.417], [2.464, 6.873, 5.683], [5.22, 7.95, 11.762], [0.528, 1.597, 7.606], [0.04, 7.173, 10.771], [1.073, 1.298, 6.076], [4.883, 1.668, 19.31], [6.854, 0.524, 17.76], [9.051, 5.326, 20.495], [2.579, 8.734, 24.493], [1.109, 8.737, 23.099], [8.0, 9.208, 15.878], [9.08, 8.745, 22.892], [2.581, 1.732, 24.492], [8.846, 8.698, 20.791], [10.337, 0.016, 21.261], [4.97, 7.047, 21.21], [1.434, 10.485, 24.913], [9.529, 3.959, 18.765], [2.58, 5.23, 24.49], [10.497, 3.483, 23.377], [2.353, 3.404, 20.88], [7.834, 5.236, 24.477], [3.878, 6.983, 24.862], [5.243, 6.984, 23.387], [0.932, 3.169, 19.298], [3.877, 10.483, 24.868], [10.115, 1.426, 19.123], [4.213, 6.806, 14.131], [2.466, 10.426, 21.072], [9.08, 1.734, 22.895], [4.531, 1.552, 12.793], [1.112, 5.233, 23.094], [5.241, 10.484, 23.389], [3.381, 5.164, 20.812], [5.033, 9.006, 19.191], [7.571, 8.832, 19.139], [10.255, 8.882, 19.337], [3.826, 8.738, 22.906], [7.806, 7.003, 20.99], [6.161, 7.134, 17.196], [4.558, 5.135, 19.196], [2.204, 1.576, 19.144], [6.356, 8.736, 23.093], [5.244, 3.483, 23.386], [1.005, 7.181, 19.412], [10.072, 3.451, 21.157], [6.358, 1.732, 23.1], [3.337, 2.999, 15.142], [10.499, 6.985, 23.375], [3.676, 8.753, 20.729], [9.131, 6.988, 24.845], [6.688, 10.482, 24.911], [7.833, 8.736, 24.478], [9.084, 5.236, 22.892], [5.831, 3.496, 19.315], [1.433, 3.484, 24.913], [9.129, 10.487, 24.855], [3.83, 1.731, 22.906], [7.794, 10.463, 21.098], [9.016, 1.622, 20.828], [10.322, 6.974, 21.191], [7.835, 1.733, 24.482], [10.495, 10.487, 23.38], [3.878, 3.48, 24.862], [6.352, 0.147, 19.689], [10.488, 5.17, 17.204], [6.358, 5.236, 23.092], [6.688, 3.488, 24.908], [1.436, 6.982, 24.908], [2.506, 7.0, 20.846], [9.128, 3.486, 24.848], [1.104, 10.427, 19.565], [3.83, 5.23, 22.906], [3.552, 1.694, 20.805], [1.112, 1.736, 23.097], [6.69, 6.986, 24.906], [1.446, 5.175, 19.271], [2.291, 5.928, 13.008], [9.422, 1.282, 15.574], [2.295, 8.805, 19.095], [0.511, 9.802, 16.677], [0.866, 7.041, 17.325], [9.46, 6.403, 18.778], [6.265, 6.917, 19.396], [7.196, 4.841, 19.947], [9.971, 8.187, 11.993], [6.092, 6.089, 15.301], [1.028, 5.202, 15.252], [4.987, 10.498, 21.292], [4.892, 3.472, 21.251], [4.07, 9.453, 13.379], [9.328, 8.37, 17.403], [5.756, 3.057, 11.7], [3.948, 9.771, 16.189], [1.453, 7.89, 13.9], [1.512, 0.948, 14.854], [8.917, 4.446, 16.207], [8.343, 2.607, 17.269], [4.137, 10.383, 11.281], [0.985, 3.379, 17.224], [7.413, 2.146, 19.766], [6.16, 0.518, 15.103], [3.975, 0.898, 14.606], [5.924, 9.366, 16.793], [7.75, 10.184, 14.108], [2.203, 8.27, 16.012], [1.383, 3.247, 14.893]]}, "structure_after_r2SCAN": {"cell_angstrom": [10.5, 10.5, 30.0], "elements": "O O Si O Si O Si O O O O Si O Si O O Si O O O O O O Si O O O O Si O O O Si Si Si O O Si O O Si O Si O O Si Si O O Si O Si Si O Si Si O O O O O O O O O O O Si O O Si Si O O Hf Hf O O O Hf Hf O O O O Hf Hf O Hf O Hf Hf O O O O O O O Hf Hf O O O O O O O O O Hf Hf O O O Hf Hf O O Hf O Hf O O O O Hf O Hf Hf O Hf Hf O O O O O Hf O Hf O O O Ca O O O O O Ce O O Ca O O O O Ca Ca O O O O Ce Ca O O O Ce Ce Ce Ca Ce", "tags": "000011001110110101010000001100001000010110110011101011110100011001001010111221221112122122212111212211112111122112121222212221112221122212121221111111111111111111111111111111", "positions_angstrom": [[2.664, 7.051, 7.303], [5.564, 3.476, 7.775], [6.219, 0.589, 6.805], [2.446, 10.055, 8.715], [4.915, 7.905, 13.487], [10.208, 1.473, 11.673], [6.163, 3.412, 6.274], [1.375, 8.033, 5.271], [1.545, 9.86, 12.012], [6.734, 6.785, 9.891], [6.717, 3.388, 17.083], [8.824, 4.387, 7.092], [5.438, 5.208, 11.556], [0.583, 0.27, 15.257], [7.292, 1.156, 7.917], [0.707, 5.983, 11.456], [5.41, 6.345, 5.781], [4.127, 6.921, 9.724], [6.736, 7.254, 5.472], [0.264, 10.456, 9.774], [0.376, 8.959, 7.522], [8.032, 5.595, 7.772], [9.531, 3.603, 8.333], [0.558, 3.048, 8.355], [3.46, 4.846, 8.353], [6.916, 9.828, 6.07], [6.431, 7.952, 14.096], [5.602, 1.022, 10.09], [0.179, 8.973, 5.924], [4.008, 6.889, 5.087], [3.392, 2.081, 8.375], [5.607, 4.732, 5.457], [2.418, 3.037, 10.9], [7.649, 8.38, 6.262], [3.836, 6.4, 8.23], [9.908, 4.815, 5.952], [5.872, 1.86, 5.808], [0.923, 0.568, 11.106], [5.21, 6.528, 7.379], [1.136, 8.01, 9.847], [8.621, 1.319, 11.365], [7.77, 8.082, 7.873], [5.391, 6.57, 10.775], [9.292, 6.919, 9.735], [9.162, 8.438, 5.625], [3.307, 0.58, 7.752], [7.957, 6.82, 8.858], [2.322, 1.386, 10.981], [7.799, 2.412, 10.408], [0.934, 4.253, 5.846], [2.254, 3.645, 12.359], [4.21, 3.451, 8.639], [7.09, 1.094, 9.55], [10.356, 9.942, 13.962], [1.023, 9.308, 8.926], [0.66, 8.889, 12.99], [0.987, 2.714, 5.225], [3.936, 3.383, 10.293], [1.383, 4.032, 7.376], [1.86, 5.415, 5.213], [4.829, 0.07, 7.501], [1.206, 3.246, 9.814], [8.133, 0.084, 10.361], [2.594, 0.757, 6.298], [7.766, 3.491, 6.293], [7.922, 1.154, 12.765], [0.278, 0.039, 5.417], [2.464, 6.873, 5.683], [5.13, 7.824, 11.819], [0.528, 1.597, 7.606], [0.022, 7.187, 10.756], [1.073, 1.298, 6.076], [5.313, 1.496, 18.983], [7.352, 0.288, 17.396], [9.493, 5.172, 20.237], [3.009, 8.585, 24.18], [1.539, 8.588, 22.786], [8.45, 8.791, 15.47], [9.51, 8.596, 22.579], [3.011, 1.584, 24.179], [9.275, 8.515, 20.466], [10.749, -0.122, 20.957], [5.38, 6.891, 20.911], [1.863, 10.337, 24.6], [10.013, 3.812, 18.46], [3.01, 5.082, 24.177], [10.927, 3.335, 23.064], [2.782, 3.205, 20.634], [8.264, 5.087, 24.164], [4.308, 6.834, 24.549], [5.673, 6.836, 23.074], [1.4, 3.043, 19.024], [4.307, 10.335, 24.555], [10.564, 1.299, 18.841], [4.118, 6.718, 14.25], [2.889, 10.278, 20.774], [9.51, 1.586, 22.582], [4.642, 1.474, 12.841], [1.542, 5.084, 22.781], [5.671, 10.336, 23.076], [3.743, 5.019, 20.518], [5.493, 8.84, 18.878], [8.022, 8.568, 18.762], [10.702, 8.736, 19.044], [4.256, 8.59, 22.594], [8.247, 6.824, 20.737], [6.308, 6.812, 17.021], [4.929, 4.938, 18.88], [2.644, 1.437, 18.829], [6.785, 8.587, 22.78], [5.674, 3.335, 23.073], [1.464, 7.047, 19.128], [10.489, 3.305, 20.853], [6.788, 1.584, 22.787], [3.84, 3.142, 15.125], [10.929, 6.836, 23.062], [4.113, 8.613, 20.42], [9.56, 6.839, 24.532], [7.117, 10.334, 24.598], [8.262, 8.587, 24.165], [9.513, 5.088, 22.579], [6.229, 3.336, 19.054], [1.863, 3.336, 24.6], [9.559, 10.339, 24.542], [4.259, 1.583, 22.593], [8.218, 10.294, 20.69], [9.44, 1.464, 20.513], [10.758, 6.828, 20.883], [8.265, 1.585, 24.17], [10.925, 10.339, 23.067], [4.308, 3.331, 24.549], [6.778, -0.01, 19.302], [10.835, 5.036, 16.896], [6.788, 5.087, 22.779], [7.118, 3.339, 24.595], [1.866, 6.833, 24.595], [2.933, 6.903, 20.575], [9.558, 3.337, 24.535], [1.53, 10.294, 19.28], [4.259, 5.082, 22.593], [3.986, 1.521, 20.504], [1.541, 1.587, 22.784], [7.119, 6.838, 24.593], [1.924, 5.041, 19.165], [2.191, 5.91, 13.04], [10.213, 1.602, 15.467], [2.737, 8.677, 18.78], [0.828, 9.75, 16.454], [1.35, 6.859, 17.042], [9.922, 6.264, 18.511], [6.687, 6.714, 19.162], [7.642, 4.661, 19.645], [9.999, 8.278, 11.98], [5.456, 5.184, 15.749], [1.213, 4.972, 14.93], [5.423, 10.357, 20.965], [5.329, 3.307, 20.94], [4.129, 9.33, 13.544], [9.773, 8.245, 17.109], [5.782, 3.02, 11.697], [4.41, 9.735, 16.221], [1.509, 7.905, 13.85], [2.059, 0.762, 14.705], [9.222, 4.259, 16.015], [8.716, 2.483, 17.013], [4.121, 10.316, 11.447], [1.546, 3.409, 17.005], [7.846, 2.009, 19.393], [6.564, 0.053, 14.82], [4.492, 0.833, 14.755], [6.385, 8.952, 16.517], [7.953, 9.56, 13.632], [2.639, 8.301, 15.808], [1.793, 3.08, 14.704]]}, "run_times": ["melt and quench of 2 cells with the learned potential PET-MAD, 64 runs (174 atoms): 2,897 to 6,172 s each on 4 vCPUs (AMD EPYC, Intel Xeon).", "r²SCAN relaxation, 128 runs (174 atoms): 492 to 6,508 s each on 16 vCPUs (AMD EPYC, Intel Xeon).", "HSE06 single point, 3 runs (174 atoms): 1,021 to 1,399 s each on 16 vCPUs (Intel Xeon)."]}